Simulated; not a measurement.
{"formula": "Y2Fe14B", "space_group": "P4_2/mnm", "property": "sound speeds, the Debye temperature, and rough estimates of the thermal conductivity", "method": {"name": "Christoffel's equation for sound, starting from the crystal as relaxed in r²SCAN", "program": "dft", "run_in": "r²SCAN", "by_quantity": ["Debye temperature, longitudinal speed of sound, transverse speed of sound: r²SCAN, from the elastic constants"], "in_general": "The elastic constants, from strained cells in the ground state's own method, give the speeds and the Debye temperature. Cahill's model gives the conductivity of a glass, and Slack's formula a rough one for the crystal, with no scattering calculated and the anharmonicity guessed from Poisson's ratio. In our test on 51 measured crystals, with r²SCAN's elastic constants, Slack's was typically off by a factor of 2.6, either way. The ground state's own program gives the stresses. Our own scripts fit the elastic constants to them, and apply the published formulas."}, "values": {"longitudinal_sound_speed_of_a_polycrystal_in_km/s": 6.02, "shear_sound_speed_of_a_polycrystal_in_km/s": 3.36, "Debye_mean_of_the_sound_speeds_in_km/s": 3.74, "highest_sound_speed_in_any_direction_in_km/s": 6.26, "lowest_sound_speed_in_any_direction_in_km/s": 3.05, "acoustic_impedance_of_a_polycrystal_in_MRayl": 42.5, "Debye_temperature_from_the_elastic_constants_in_K": 468, "least_lattice_thermal_conductivity_at_300_K_by_Cahill's_model_in_W/(m_K)": 1.08, "lattice_thermal_conductivity_at_300_K_by_Slack's_formula_in_W/(m_K)": null}, "structure": {"cell": {"a": 8.73, "c": 11.988}, "sites": [["Y", "4f", 0.1435, 0.1435, 0], ["Y", "4g", 0.2667, 0.7333, 0], ["Fe", "4c", 0, 0.5, 0], ["Fe", "4e", 0, 0, 0.383], ["Fe", "8j", 0.1835, 0.1835, 0.2539], ["Fe", "8j", 0.4022, 0.4022, 0.2993], ["Fe", "16k", 0.0357, 0.6397, 0.1752], ["Fe", "16k", 0.0656, 0.7264, 0.3718], ["B", "4f", 0.3765, 0.3765, 0]], "relaxed_in": "r²SCAN", "starting_structure": "a measured one from the Crystallography Open Database"}, "notes_on_the_results": {"notes": ["Sound, from the elastic constants by the DFT code's r²SCAN: in a polycrystal 6.02 km/s lengthwise and 3.36 in shear, from a bulk modulus of 150 GPa, a shear modulus of 79.7 GPa and a density of 7.06 g/cm³. Its acoustic impedance is 42.5 MRayl.", "The three waves' speeds in km/s are 6.26, 3.34 and 3.05 along a; 5.99, 3.34 and 3.34 along c. Over all directions they range from 3.05 to 6.26.", "Debye temperature: 468 K, from a mean speed of 3.74 km/s, which is over the single crystal's directions and weights the slowest waves most.", "Cahill's model gives 1.08 W/(m K) at 300 K for the conductivity that its lattice would have as a glass, which is roughly the least that it could have.", "In r²SCAN it is a metal, whose electrons carry and scatter heat, so Slack's estimate is left out."]}, "run_times": {"this_calculation": ["r²SCAN relaxation in a fixed cell for the elastic constants, 4 runs (68 atoms, 144 k-points, spin-polarised, 6 steps): 38 to 95 min each on 32 vCPUs (AMD EPYC), summing to 4.6 h.", "r²SCAN relaxation in a fixed cell for the elastic constants (68 atoms, 144 k-points, spin-polarised, 4 steps): 33 min on 16 vCPUs (AMD EPYC).", "Together these used 156 vCPU-hours."]}}